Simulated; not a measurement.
{"formula": "YbTc2O8", "space_group": "P-3m1", "property": "electric field gradients and quadrupole couplings", "method": {"name": "r²SCAN+rVV10", "program": "dft", "known_error": "In our tests on 74 crystals, none a known magnet or with a U, 83 quadrupole couplings lay typically 10% from the measured ones, but small ones can be far off, and in four salts with nearly degenerate d orbitals Fe's Mössbauer splittings were mostly 1.6 to 3 times too large."}, "notes": ["The gradients are for atoms at rest. Vzz is the tensor's principal value of largest size. A coupling is the size of eQVzz/h, for the isotope's tabulated quadrupole moment Q (Stone, IAEA, INDC(NDS)-0833, 2021). A site's number counts its element's sites in the structure's order.", "Spin–orbit coupling is left out, which can move the gradients at and beside Yb. In our tests it moved some heavy elements' by next to nothing, and Bi's in Bi₂Se₃ by over half.", "The gradients are those of the magnetic state, whose order, uneven filling of the orbitals or slight distortion can give a site a gradient or an asymmetry that the structure's symmetry forbids. Where it makes a site's atoms differ, the largest is given. An NQR line leaves out the hyperfine field of that order, which would split it.", "The remaining notes are on the crystal's structure and ground state.", "r²SCAN binds trivalent Yb too weakly, by about 0.6 eV for each Yb atom beyond its usual error, and divalent YbCl₂ by 0.4, in our tests against measurement. It also puts Yb's filled 4f levels too high, which narrows the gap of a compound of divalent Yb or closes it.", "r²SCAN+rVV10 can give a metal moments that are too large, or that the real one lacks, and can choose the wrong order."], "caution": "Some of these results are doubtful; see the notes after them.", "structure": {"cell": {"a": 6.162, "c": 4.964}, "sites": [["Yb", "1a", 0, 0, 0], ["Tc", "2d", "1/3", "2/3", 0.3467], ["O", "2d", "1/3", "2/3", 0.6878], ["O", "6i", 0.1786, 0.8214, 0.2407]], "relaxed_in": "r²SCAN+rVV10", "starting_structure": "a calculated one from the Open Quantum Materials Database"}, "values": {"sites": {"Yb": {"Vzz_1e21_V_per_m2": null}, "Tc": {"Vzz_1e21_V_per_m2": 5.43, "asymmetry": 0.0, "isotope": "99Tc", "quadrupole_coupling_size_MHz": 16.9, "highest_NQR_line_MHz": 2.82}, "O1": {"Vzz_1e21_V_per_m2": 3.2, "asymmetry": 0.0, "Vzz_axis": "along c (towards a neighbouring Tc)", "isotope": "17O", "quadrupole_coupling_size_MHz": 1.98, "highest_NQR_line_MHz": 0.594}, "O2": {"Vzz_1e21_V_per_m2": 4.39, "asymmetry": 0.22, "Vzz_axis": "towards a neighbouring Tc", "isotope": "17O", "quadrupole_coupling_size_MHz": 2.72, "highest_NQR_line_MHz": 0.808}}}, "ground_state": {"method": "r²SCAN+rVV10", "program": "dft", "energy_above_hull_meV_per_atom": 0, "magnetic_order": "ferrimagnetic", "kind_of_order_is_decided_in_this_method": false}, "notes_on_the_results": {"notes": ["In 10²¹ V/m², Vzz comes out as +6.86 (asymmetry 0.00) at Yb. That isn't given as a value, since the f shell may be partly filled, and this calculation can't be relied on for which of its orbitals are filled.", "By Löwdin's projections, O1's p orbital along the axis of Vzz holds 1.45 electrons, and the two across it 1.59 each on average; O2's p orbital along the axis of Vzz holds 1.49 electrons, and the two across it 1.64 each on average. These counts move charge from anions to cations, so they compare only between sites with like neighbours, and to about 0.03 electron. In our tests an imbalance of under 0.2 electron followed the gradient poorly.", "At Tc, a coarser mesh of k-points may change the gradient by up to a quarter, or by 0.04 × 10²¹ V/m² where it is small.", "The remaining notes are on the crystal's structure and ground state.", "The crystal's relaxation began in space group P-3 with 11 atoms in the primitive cell, and ended within 0.03 Å of the higher symmetry of space group P-3m1.", "The magnetic order is undecided, since the lowest states are too close to rank with confidence.", "With an open 4f shell on Yb, the crystal may really have a gap: in our tests r²SCAN left none in NaYbS₂, to which HSE06 gave 2.2 eV.", "Spin–orbit coupling takes the ground state's density of states at the Fermi level from 0.36 to 0.54 per eV per atom. So large a change may come from a sharp peak, and is then unreliable.", "Spin–orbit coupling takes the ground state's largest spin moment from 0.39 to 0.27 μB."]}, "run_times": {"this_property": ["r²SCAN+rVV10 single point with electric field gradients, 2 runs (11 atoms, spin-polarised): 72 s (640 k-points) and 4.5 min (1,404 k-points) on 16 vCPUs.", "r²SCAN+rVV10 single point (11 atoms, 640 k-points, spin-polarised): 2.5 min on 16 vCPUs (Intel Xeon).", "Together these used 2.2 vCPU-hours."]}}